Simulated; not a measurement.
{"formula": "Sr3OsO6", "space_group": "P-1", "property": "Mössbauer parameters", "of": {"nucleus": "189Os"}, "method": {"name": "r²SCAN", "program": "dft", "known_error": "These runs use the DFT code's usual PAW data, as the ground state did."}, "notes": ["The parameters are for atoms at rest. Velocities are for the γ ray of 36.2 keV. The coupling is eQVzz, for the ground level's tabulated quadrupole moment Q of +860 mb (Stone, IAEA, INDC(NDS)-0833, 2021).", "The hyperfine field rests on the calculated magnetic order, leaves out its orbital and dipolar parts, which can be as large, and isn't given as a value. It has hardly been tested at this nucleus, and may be several times off.", "The isomer shift is against a source of ¹⁸⁹Ir, from the density at the nucleus by a straight line that is fitted to the measured shifts of 5 sites. So few sites, none of them in an alloy, make the known error itself unsure, and three of them are complex ions, which we calculated in salts of our own choice. We haven't compared this nucleus's calculated couplings with measured ones.", "Spin–orbit coupling is left out, which can move the gradients at and beside Os. In our tests it moved some heavy elements' by next to nothing, and Bi's in Bi₂Se₃ by over half.", "The gradients are those of the magnetic state, whose order, uneven filling of the orbitals or slight distortion can give a site a gradient or an asymmetry that the structure's symmetry forbids.", "The gradient at Os depends on how its open d shell is filled, which spin–orbit coupling, left out here, can change. In our tests on four salts of Fe with nearly degenerate d orbitals, the splittings were mostly 1.6 to 3 times too large.", "The remaining notes are on the crystal's structure and ground state.", "Without a U, r²SCAN can turn an insulating oxide or halide with moments into a metal.", "The magnetic orders were compared without spin–orbit coupling, which is strong on Os, and can change which is lowest.", "r²SCAN can give a metal moments that are too large, or that the real one lacks, and can choose the wrong order."], "caution": "The crystal's structure or ground state is in some doubt; see the notes after the results.", "values": {"sites": {"Os": {"isomer_shift_mm_per_s": -1.06, "quadrupole_coupling_mm_per_s": -13.97, "Vzz_1e21_V_per_m2": -19.6, "asymmetry": 0.05, "Vzz_axis": "towards a neighbouring O", "contact_hyperfine_field_T": null}}}, "structure": {"cell": {"a": 5.825, "b": 5.846, "c": 5.914, "alpha": 90.05, "beta": 118.63, "gamma": 119.01}, "sites": [["Sr", "1a", 0, 0, 0], ["Sr", "2i", 0.4953, 0.2598, 0.7248], ["Os", "1g", 0, 0.5, 0.5], ["O", "2i", 0.0238, 0.7999, 0.362], ["O", "2i", 0.0687, 0.6798, 0.816], ["O", "2i", 0.4542, 0.6741, 0.6787]], "relaxed_in": "r²SCAN", "starting_structure": "a calculated one from the Open Quantum Materials Database"}, "ground_state": {"method": "r²SCAN", "program": "dft", "energy_above_hull_meV_per_atom": 30, "magnetic_order": "antiferromagnetic"}, "notes_on_the_results": {"notes": ["At Os the calculation gives a contact hyperfine field of size 69.6 T.", "By Löwdin's projections in the DFT code, Os's d orbitals hold 5.56 electrons, and dxy + dx²−y² − (dxz + dyz)/2 − dz² is −0.39, with z along the axis of Vzz. These counts move charge from anions to cations, so they compare only between sites with like neighbours, and to about 0.03 electron. A positive imbalance makes Vzz more positive, but uneven p orbitals, which aren't counted, often outweigh it.", "The remaining notes are on the crystal's structure and ground state.", "The crystal lies 30 meV per atom above another structure of this formula, one built by analogy with a form of Sr₃TeO₆, in space group P-1 too but with its atoms arranged differently."]}, "run_times": {"this_property": ["r²SCAN single point with electric field gradients (20 atoms, 640 k-points, spin-polarised): 87 s on 16 vCPUs (Intel Xeon).", "r²SCAN single point with electric field gradients on a coarser k-mesh as a check (20 atoms, 288 k-points, spin-polarised): 52 s on 16 vCPUs (Intel Xeon).", "r²SCAN single point (20 atoms, 352 k-points, spin-polarised): 2.6 min on 16 vCPUs (AMD EPYC).", "Together these used 78 vCPU-minutes."]}}